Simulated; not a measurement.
{"formula": "HfZr6Zn5", "space_group": "Immm", "property": "orbital make-up of the electronic states", "method": {"name": "r²SCAN, with Löwdin's projections of the states", "program": "our DFT code", "known_error": "In our tests on 61 crystals, our DFT code and VASP agreed within 0.05 eV on a centre and 1 point on a share nine times in ten, but another choice of orbitals often changes a share by 10 to 60% of itself, and typically moves a centre by 0.1 eV, or by 0.3 for an early metal's d and 0.7 for a metal's p."}, "notes": ["Our DFT code projects the states on free atoms' orbitals, made orthogonal by Löwdin's method, and our own script averages over energy, so counts and shares are approximate.", "A shell's centre is the mean energy of the middle 80% of its filled states, over all its element's atoms, and its marks are the means around their 10% and 90% points. Its count includes its share of the bonds, so a formally empty shell has one too.", "In our tests against measurement (in arXiv:1505.05245 and arXiv:2007.11150), r²SCAN put the d states of Zn and Cd 1.6 to 3.2 eV too high.", "Energies are from the Fermi level, and states are counted down to −17 eV. A shell may have gaps between its marks, so its centre is a mean and needn't be a level. Weight in a distant band can pull a mark far out, and the centre too.", "Densities of states are of both spins, and are converged to about 5%, except beside narrow peaks and in dips. Those at the Fermi level are averaged over about 0.1 eV, so beside a steep edge they take in its tail.", "The rest of the states lies in shells that aren't named, such as most elements' outer s, or in no orbital, as between the atoms. Most metals' empty p shells aren't projected on, so their neighbours' counts and shares take in part of that weight.", "These states are calculated without spin–orbit coupling, which would split Hf 5d."], "values": {"filled_shells": {"Hf 5d": {"electrons_per_atom": 3.3, "centre_eV": -1.35, "lower_mark_eV": -3.9, "upper_mark_eV": -0.3}, "Zr 4d": {"electrons_per_atom": 3.4, "centre_eV": -1.5, "lower_mark_eV": -4.4, "upper_mark_eV": -0.3}, "Zn 3d": {"electrons_per_atom": 9.9, "centre_eV": -7.1, "lower_mark_eV": -7.4, "upper_mark_eV": -6.9}}, "states_at_the_fermi_level_per_eV_per_atom": 0.72, "mean_states_per_eV_per_atom_in_ranges_from_the_fermi_level": {"−1.5 to 0 eV": 0.94, "−0.3 to 0 eV": 0.78, "0 to 0.3 eV": 0.7, "0 to 1.5 eV": 0.68}, "shares_at_the_fermi_level_percent": {"Zr 4d": 69, "Hf 5d": 12, "Zn 3d": 1, "the rest": 18}, "states_at_the_fermi_level_per_eV_per_atom_of_its_element": {"Hf 5d": 1.02, "Zr 4d": 1.0, "Zn 3d": 0.014}}, "structure": {"cell": {"a": 4.448, "b": 7.688, "c": 13.412}, "sites": [["Hf", "2a", 0, 0, 0], ["Zr", "4h", 0, 0.2303, 0.5], ["Zr", "8l", 0, 0.2589, 0.1685], ["Zn", "2d", 0.5, 0, 0.5], ["Zn", "4i", 0, 0, 0.3246], ["Zn", "4j", 0.5, 0, 0.156]], "relaxed_in": "r²SCAN", "starting_structure": "a calculated one from the Alexandria database"}, "ground_state": {"method": "r²SCAN", "program": "our DFT code", "energy_above_hull_meV_per_atom": 76, "magnetic_order": "none"}, "notes_on_the_results": {"notes": ["Within 1.5 eV of the Fermi level the density of states, per eV and atom and averaged over about 0.1 eV, is highest (1.27) at −0.45 eV. It stays above half of that from −1.98 to +0.13 eV, which reaches beyond those 1.5 eV. Within 1.5 eV of the Fermi level it is lowest (0.47) at +1.40 eV."]}, "run_times": {"this_property": ["Our DFT code, r²SCAN single point with density of states (12 atoms, 9×9×9 k-mesh, 16×16×16 k-mesh for the density of states): 91 s on 16 vCPUs (AMD EPYC)."]}}